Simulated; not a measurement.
{"series": "decomposition of an adsorbed fragment, as the site changes (reaction: Ga(CH₃)₂* → GaCH₃* + CH₃*; crystal: Ge; face: (001)-2×1; cover of the other sites: none; other atom's group: CH₃)", "what_changes": "the site", "about": "These values are gathered from the members' own records, and the series may have further members that aren't given here. A pair of members is compared in the methods that have both. The methods disagree on it if two put it in opposite orders, each by more than any stated margin, and it's otherwise too close to tell if one is within that margin. Signs are counted likewise. A percentage is null where the mean size is within the margin. Agreement between methods doesn't show that they're right.", "quantities": [{"quantity": "the reaction energy, in eV", "methods_and_checks": ["Plane-wave PAW DFT on slabs in the DFT code, with no zero-point terms. A learned potential proposed the structures, r²SCAN+rVV10 converged them, and any other method is a single point on those. This sort of step missed our check against measurements. Against a barrier that we estimated from the measured lifetime of SiH₃ on Si(001) and an assumed prefactor, with zero-point terms added and the lowest of our mechanisms, r²SCAN+rVV10 was 0.34 eV too low (36% of its size). On the same structures the error was 0.34 eV (37%) in HSE06-D3(BJ), 0.53 eV (56%) in rev-vdW-DF2, 0.40 eV (43%) in RPBE. RPBE has no dispersion term, so can put a state that dispersion binds, as it does a large adsorbed molecule, far too high. The methods' agreement is therefore also counted without it."], "members": [{"member": "at neighbouring atoms of two dimers in one row (Ge–Ga(CH₃)₂ and Ge–CH₃)", "note": "Its own record lists a doubt.", "r²SCAN+rVV10": -0.83, "HSE06-D3(BJ)": -0.74, "rev-vdW-DF2": -0.64, "RPBE": -0.54}, {"member": "at the two atoms of one dimer (Ge–Ga(CH₃)₂ and Ge–CH₃)", "note": "Its own record lists a doubt.", "r²SCAN+rVV10": -0.78, "HSE06-D3(BJ)": -0.7, "rev-vdW-DF2": -0.6, "RPBE": -0.54}], "agreement": {"margin": 0.03, "all methods but RPBE": {"on_each_member's_sign": {"agree": 2, "disagree": 0}, "on_each_pair's_order": {"agree": 1, "disagree": 0}}, "all methods": {"on_each_member's_sign": {"agree": 2, "disagree": 0}, "on_each_pair's_order": {"agree": 0, "disagree": 0, "too_close_to_tell": 1}}, "HSE06-D3(BJ) against r²SCAN+rVV10": {"on_each_member's_sign": {"agree": 2, "disagree": 0}, "on_each_pair's_order": {"agree": 1, "disagree": 0}, "mean_difference": 0.085, "mean_absolute_difference_as_percent_of_the_mean_size": 10.6, "mean_absolute_difference_in_changes_between_members_as_percent_of_their_mean_size": 20.0}, "rev-vdW-DF2 against r²SCAN+rVV10": {"on_each_member's_sign": {"agree": 2, "disagree": 0}, "on_each_pair's_order": {"agree": 1, "disagree": 0}, "mean_difference": 0.185, "mean_absolute_difference_as_percent_of_the_mean_size": 23.0, "mean_absolute_difference_in_changes_between_members_as_percent_of_their_mean_size": 20.0}, "RPBE against r²SCAN+rVV10": {"on_each_member's_sign": {"agree": 2, "disagree": 0}, "on_each_pair's_order": {"agree": 0, "disagree": 0, "too_close_to_tell": 1}, "mean_difference": 0.265, "mean_absolute_difference_as_percent_of_the_mean_size": 32.9, "mean_absolute_difference_in_changes_between_members_as_percent_of_their_mean_size": 100.0}}}]}